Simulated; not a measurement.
{"formula": "AgZrSi2O7", "space_group": "C2", "property": "lattice thermal conductivity", "of": {"temperature_K": 600}, "method": {"name": "the phonons' Boltzmann equation with three-phonon, four-phonon and isotope scattering but none by spins, and wave-like tunnelling between branches, on forces from r²SCAN", "program": "The DFT code, phono3py 4.13 and FourPhonon 1.3, with our own scripts for the force constants", "known_error": "In our tests near 300 K, some in PBEsol, crystals that were too anharmonic for this method or had imaginary modes came out at 0.3 to 4 times the measured value."}, "notes": ["The crystal is taken as perfectly ordered, and any mixing of its elements on one kind of site, as in a solid solution, would usually lower the conductivity, and greatly if their masses differ widely.", "The forces are those of the antiferromagnetic state that was calculated, at 0 K. Heat that the spins carry is left out, and so is their scattering of phonons. That scattering would lower the lattice's part, above all where the spins are disordered. In our test at 300 K, MnF₂, MnO and MnTe, and NiO and Fe₂O₃ with a U, came out at 0.7 to 1.4 times their measured conductivities, but Cr₂O₃ at 3.4 times.", "Wavevectors q are in the reciprocal axes of the conventional cell. After ≡ comes the shortest equivalent one.", "The remaining notes are on the crystal's structure and ground state.", "r²SCAN can choose the wrong magnetic order, or give one to a crystal that really has none."], "caution": "Some of these results are doubtful; see the notes after them.", "structure": {"cell": {"a": 6.837, "b": 8.579, "c": 4.77, "beta": 103.77}, "sites": [["Ag", "2a", 0, 0, 0], ["Zr", "2a", 0, 0.6168, 0], ["Si", "4c", 0.2041, 0.2903, 0.4141], ["O", "2b", 0, 0.2321, 0.5], ["O", "4c", 0.1214, 0.8015, 0.2866], ["O", "4c", 0.1718, 0.4559, 0.251], ["O", "4c", 0.2463, 0.6535, 0.7999]], "relaxed_in": "r²SCAN", "starting_structure": "a calculated one from the Open Quantum Materials Database"}, "values": {"conductivity_W_per_m_K": null}, "ground_state": {"method": "r²SCAN", "program": "dft", "energy_above_hull_meV_per_atom": 72, "magnetic_order": "antiferromagnetic"}, "notes_on_the_results": {"notes": ["The conductivity isn't settled, since at 600 K the calculated widths of its phonons are on average 9.2% of their frequencies, and we trust this perturbation theory only up to 8%. The fitted force constants give no imaginary phonon.", "The solution itself came to 1.37 W/(m K), as a mean over directions. That and the figures below may be far off, and count as no values. In our tests, crystals that were too anharmonic mostly came out at 0.4 to 0.9 times their measured conductivities, but CuI at 4 times. The force constants were fitted to the forces in 70 randomly displaced supercells, with Born charges found by perturbation theory with PBEsol+U, on the crystal as relaxed in that, with a U of 5 eV on Ag.", "By direction, the solution came to 1.40 W/(m K) along a, 1.27 along b and 1.42 along c, and its principal values are 1.27, 1.37 and 1.46. The lowest lies along b.", "The heat capacity is 2.97 MJ/(m³ K). In displacements as large as classical thermal motion's, the cubic forces are 20% of the harmonic ones. The strongest bonds set that figure, which says little of a loosely held atom. Over all the modes, most of which carry little heat, the phonons' widths are on average 9.2% of their frequencies. Four-phonon collisions make 28% of the scattering of those that carry the heat.", "Half of the heat is carried by phonons below 90 cm⁻¹, and nine tenths below 419, in a spectrum that reaches 1111 and whose widest gap runs from 723 to 839. Half is carried by free paths of over 1.8 nm, in modes that hold 2.2% of the heat capacity. Half is carried by phonons that are faster than 2.7 km/s, and half by those that live longer than 0.64 ps. These medians follow whichever modes still carry the heat, so more scattering can raise them.", "By frequency, in steps of 100 cm⁻¹ from zero, the shares of the heat are 56, 21, 7, 5, 5 and 2%, with 4% above 600. By branch, counted from the lowest at each wavevector, the first 6 carry 4, 29, 14, 16, 3 and 2%, and the other 27 together 31%.", "These are the 8 modes with the largest shares of the heat on this mesh of 770 wavevectors, each with its number of equivalent wavevectors, its frequency, speed and lifetime, and their joint share: branch 4 at q = (0, 1/5, 0), ×2, 56 cm⁻¹, 6.9 km/s, 4.5 ps, 4.9%; branch 2 at q = (0, 1/5, 1/11), ×4, 33 cm⁻¹, 3.4 km/s, 7.3 ps, 3.0%; branch 2 at q = (0, 0, 1/11), ×2, 27 cm⁻¹, 4.5 km/s, 6.8 ps, 2.4%; branch 4 at q = (0, 1/5, 1/11), ×4, 78 cm⁻¹, 6.6 km/s, 1.1 ps, 1.7%; branch 4 at q = (1/7, 1/5, 0), ×4, 75 cm⁻¹, 6.4 km/s, 0.97 ps, 1.4%; branch 2 at q = (1/7, 0, −1/11), ×2, 28 cm⁻¹, 3.4 km/s, 6.2 ps, 1.3%; branch 2 at q = (0, 1/5, 0), ×2, 29 cm⁻¹, 4.0 km/s, 3.6 ps, 1.3%; branch 2 at q = (1/7, 1/5, 0), ×4, 37 cm⁻¹, 3.5 km/s, 2.9 ps, 1.2%. The modes nearest Γ also stand for the longer waves that the mesh misses, so their shares, and those of the lowest frequencies, depend on the mesh. The four-phonon rates are sampled at random, so the lifetime and share of a mode that is scattered mostly that way can be far off.", "It would be 37% higher without four-phonon scattering, the same with one isotope of each element, and 1% lower by relaxation times, which treat every collision as resisting the flow. Tunnelling between modes gives 46% of it, or 0.63 W/(m K), which is left out of the shares of the heat above. Our own correction for the longest sound waves, which phono3py's mesh samples poorly, gives 5% of the conductivity. In grains of 100 nm, whose walls scatter every phonon, it is 1.32 W/(m K), or 96% as much. That includes 0.63 W/(m K) of tunnelling, which was calculated again with the walls' scattering added to the modes' widths. Of the heat in those grains, tunnelling aside, half is carried below 95 cm⁻¹ and nine tenths below 429, and the lowest three branches carry 47%. With tunnelling, the conductivity within such a grain is 1.38 W/(m K) along a, 1.20 along b and 1.38 along c. Tunnelling isn't calculated again for the mean values without four-phonon scattering and with one isotope of each element, but is held at 0.63 W/(m K).", "By the fitted force constants, the lowest optical mode at Γ is 26 cm⁻¹, with 68% of its kinetic energy on Ag and 18% on O; and the lowest mode of the waves that double the cell, at the zone-boundary point q = (1, 0, 0) ≡ (0, 1, 0), is 20 cm⁻¹, with 93% of its kinetic energy on Ag. Under 40 cm⁻¹ the fit can be off by tens of cm⁻¹, and can hide a weak instability. A mode can be low because its atoms are heavy, so these shares needn't show which atom is held most loosely.", "At 600 K its phonons are strongly damped. Heat then also shifts their frequencies, which is left out, and can change the value by a third or more.", "In its harmonic spectrum, by frozen waves, a mode at Γ or on the zone's boundary is too soft, beside the calculation's noise, to be sure of its frequency or that it's real.", "The remaining notes are on the crystal's structure and ground state.", "Without a U, the gap in r²SCAN of a compound with moments on an open d shell can be several times too narrow."]}, "run_times": {"this_property": ["Drawing of randomly displaced supercells: 2 s on 4 vCPUs (AMD EPYC).", "r²SCAN single point, 74 runs (spin-polarised): from 10 s (66 atoms, 2×2×2 k-mesh) to 85 s (110 atoms, 2×2×2 k-mesh) on 16 vCPUs, summing to 44 min.", "PBEsol+U single point, 4 runs (22 atoms, spin-polarised): from 15 s (20 k-points, light settings) to 25 s (36 k-points) on 4 vCPUs (Intel Xeon), summing to 80 s.", "PBEsol+U single point, 2 runs (22 atoms, spin-polarised): 17 s (160 k-points) and 18 s (144 k-points) on 16 vCPUs (Intel Xeon).", "PBEsol+U search for the lowest filling of the orbitals, 2 runs (22 atoms, 12 k-points, spin-polarised, light settings): 10 to 13 s each on 4 vCPUs (Intel Xeon).", "PBEsol+U relaxation (22 atoms, 72 k-points, spin-polarised, 6 steps): 14 s on 16 vCPUs (AMD EPYC).", "PBEsol+U single point with band energies, 3 runs (22 atoms, 144 k-points, spin-polarised): from 22 s (bands at 78 k-points) to 63 s (bands at 172 k-points) on 16 vCPUs, summing to 1.9 min.", "PBEsol+U DFPT permittivity and Born charges with their ground state (22 atoms, 90 k-points, further k-points of its own for the field's response, spin-polarised): 1.9 min on 16 vCPUs (Intel Xeon).", "phono3py and FourPhonon, phonon Boltzmann transport with three-phonon scattering and randomly sampled four-phonon processes, after a fit of force constants to given forces (11 atoms, 770 three-phonon q-points): 8.8 min on 16 vCPUs (AMD EPYC).", "Together these used 15 vCPU-hours."]}}